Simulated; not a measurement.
{"formula": "Fe4SnAs12", "space_group": "Im-3", "property": "Mössbauer parameters", "of": {"nucleus": "119Sn"}, "method": {"name": "r²SCAN", "program": "dft", "known_error": "In our tests its isomer shifts missed 27 measured ones by 0.12 mm/s on average, and its splittings were typically a quarter off, and too large for tin(II)."}, "notes": ["The parameters are for atoms at rest. Velocities are for the γ ray of 23.87 keV.", "The hyperfine field rests on the calculated magnetic order, leaves out its orbital and dipolar parts, and isn't given as a value. At Sb in Pd₂MnSb it was 15% too large (Phys. Rev. C 13, OSTI 7362589).", "The isomer shift is against CaSnO₃ or SnO₂, from the density at the nucleus by a straight line that is fitted to the measured shifts of 27 sites. How well it ranks similar crystals hasn't been tested.", "The values leave out spin–orbit coupling.", "The remaining notes are on the crystal's structure and ground state.", "r²SCAN puts the magnetic metals Cr, Fe and Co too low in energy beside many of their compounds, so one that has been made can seem unstable, most of all where that element is among its competing phases.", "r²SCAN can give a metal moments that are too large, or that the real one lacks, and can choose the wrong order."], "values": {"sites": {"Sn": {"isomer_shift_mm_per_s": 3.45, "quadrupole_splitting_mm_per_s": 0, "contact_hyperfine_field_T": null}}}, "structure": {"cell": {"a": 8.37}, "sites": [["Fe", "8c", 0.25, 0.25, 0.25], ["Sn", "2a", 0, 0, 0], ["As", "24g", 0, 0.1511, 0.3443]], "relaxed_in": "r²SCAN", "starting_structure": "a calculated one from the Alexandria database"}, "ground_state": {"method": "r²SCAN", "program": "dft", "energy_above_hull_meV_per_atom": 59, "magnetic_order": "antiferromagnetic"}, "notes_on_the_results": {"notes": ["At Sn the calculation gives a contact hyperfine field of zero.", "By Löwdin's projections, Sn's valence shell holds 1.79 s and 1.85 p electrons. These counts move charge from anions to cations, so they compare only between sites with like neighbours, and to about 0.03 electron. In a few test crystals an s electron was worth about +3.6 mm/s of shift, and a p electron −0.4."]}, "run_times": {"this_property": ["r²SCAN single point with electric field gradients, 2 runs (34 atoms, spin-polarised): 47 s (5×5×5 k-mesh) and 78 s (250 k-points) on 16 vCPUs (Intel Xeon).", "r²SCAN single point (34 atoms, 250 k-points, spin-polarised): 1.7 min on 16 vCPUs (Intel Xeon).", "Together these used 60 vCPU-minutes."]}}